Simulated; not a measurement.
{"fragment": "Mo(NH2)F5", "formula": "MoH2NF5", "face": "β-Mo₂N(001)", "about": "Part of a network of reactions for the thermal atomic layer deposition of Mo2N on itself. The slab was cut from the crystal at rev-vdW-DF2's lattice (a = 4.244, c = 7.987 Å), and is 10.3 Å thick, with its lowest 67% of atoms held and Mo and N outermost. In rev-vdW-DF2 it had the lowest surface energy of 12 endings with the film's own formula, of 8 low-index faces that aren't polar, each in its smallest cell. In rev-vdW-DF2's tests of this slab with Cl, CO and an adatom, a finer k-mesh than the energies' moved an energy of adsorption by up to 0.03 eV (1.3%), a wider cell (where the site was the same) by 0.01 eV (0.4%), and more held layers by 0.01 eV (0.6%), where the percentages are of those energies' mean size. In rev-vdW-DF2 3.5% of the bulk crystal's phonon modes are imaginary, down to 125i cm⁻¹, so it may distort, though this slab didn't. By that functional's static energies this ending would take up more N wherever the film is stable, so a lone fragment here binds to a face that would probably be partly covered. Vibrations are taken on a rigid slab, so by the reduced mass the stretch of a bond to one of its N, other than H's, can be a quarter or more too low. The film is taken to be this form of the crystal, though it may grow in another, or be amorphous.", "method": "Plane-wave PAW DFT. rev-vdW-DF2 made the structures and vibrations, from starts that learned potentials proposed, and r²SCAN+rVV10, optB88-vdW and RPBE are single points on those structures. optB88-vdW is close kin to rev-vdW-DF2, so their agreement shows little, and RPBE has no dispersion, so it binds large fragments too weakly. A star marks what is adsorbed. Each fragment is alone in its cell on a clean face, where a film that grows is crowded and rough. Energies are electronic, with no zero-point energy unless they say so. The slab is Mo72N36, with its lowest 72 atoms held, in a cell of 1.08 nm² by 27.5 Å, with a dipole correction. Its k-mesh is 2×2 shifted for structures and 3×3 shifted for energies, which are extrapolated from a Gaussian smearing of 0.2 eV. Each energy had a search for lower electronic states. rev-vdW-DF2's also tested for a magnet, and the other methods have spin only where it found one. Free molecules and solids were relaxed in rev-vdW-DF2 too, in cells and meshes of their own, and each method has one cutoff for them and the slab. Atoms count as bonded within 1.22 times the sum of their covalent radii plus 0.1 Å, and hollows of different stacking aren't told apart. Wavenumbers are with the slab held still, so by the reduced mass the stretch of a bond to one of its atoms is too low, by up to about half where that atom is much the lighter.", "search": "The learned potential PET-MAD relaxed 112 starts, which were made by docking it at random sites. It then tried 96 changes to the lowest. Another learned potential relaxed 144 more starts. DFT relaxed 5 of the proposed structures.", "known_errors": ["Against 9 binding energies of H, O and small molecules on Ru, Rh and Ir, derived from measurements, the mean absolute error was 0.33 eV (29% of the mean size) in rev-vdW-DF2, 0.49 (43%) in r²SCAN+rVV10, 0.33 (29%) in optB88-vdW and 0.29 (25%) in RPBE. In rev-vdW-DF2, all of them were too strong. RPBE's error is mostly that of NH₃ and two alkanes, which it binds too weakly or not at all. In rev-vdW-DF2, 7 differences between them of over 0.2 eV (0.61 on average) were 25% off, and 100% had the right sign. So rev-vdW-DF2 missed our pass mark (0.2 eV and 25%, with differences under 50% off and 85% right in sign). Trends between faces are barely tested. No measured case had a halogen, a precursor or a large ligand, or was on Mo or a compound.", "In all 26 whole reactions that were checked against tabulated enthalpies (of metal halides, carbonyls and RuO₄), all four methods put the way from the gaseous precursor to the film too far uphill, by a mean 1.6 to 1.9 eV a molecule (47% to 57% of the mean size). Their spread doesn't show this error, and how it's shared among the steps is unknown.", "A random 75 early fragments were searched again, about three times as hard and from another seed. In rev-vdW-DF2 that found a state over 0.1 eV lower (3% of a mean formation energy) in 6 of them, by at most 0.8 eV. The larger ones among them had had about 50 to 65 starts on PET-MAD, where later ones have 112."], "first_starts_that_became_something_else_on_PET-MAD": {"Mo(NH2)F4* + F*": 17, "MoF5* + NH2*": 4, "Mo(NH2)F3* + 2 F*": 1, "MoF4* + NH2* + F*": 1, "others": 2}, "formation_energy_eV": {"reaction": "Mo(solid) + 5 HF(g) + NH3(g) → Mo(NH2)F5* + 3 H2(g)", "rev-vdW-DF2": -5.39, "r²SCAN+rVV10": -6.52, "optB88-vdW": -6.0, "RPBE": -3.59, "range": "2.93 eV, 55% of their mean size (1.13 eV without RPBE)", "signs": "agree"}, "in_rev-vdW-DF2": {"bonded": "Mo to 2 Mo; F to 1 Mo (×3); N to 1 Mo", "bonds_to_the_slab_Å": {"Mo1–Mo(s)": [3.12, 3.45], "F2–Mo(s)": [2.03], "F3–Mo(s)": [2.03], "F5–Mo(s)": [2.11], "N7–Mo(s)": [2.16]}, "own_bonds_Å": {"Mo1–F2": 2.13, "Mo1–F3": 2.11, "Mo1–F4": 1.89, "Mo1–F5": 2.12, "Mo1–F6": 1.89, "Mo1–N7": 2.08, "N7–H8": 1.03, "N7–H9": 1.03}, "bader_charge_e": -1.46, "bader_charges_e": {"Mo1": 2.18, "F2": -0.68, "F3": -0.68, "F4": -0.58, "F5": -0.7, "F6": -0.58, "N7": -1.15, "H8": 0.37, "H9": 0.37}, "work_function_eV": {"clean": 4.15, "with_it": 5.25}, "d_band_centre_of_the_bonded_atoms_when_clean_eV": -0.3, "moment_of_the_cell_μB": 1.39, "largest_move_of_a_slab_atom_Å": 0.12, "wavenumbers_cm-1": "28 40 75 90 142 157 187 207 227 249 286 292 325 326 347 446 478 489 516 563 605 625 792 836 1499 3310 3388", "poses_and_their_eV_above_it_on_the_structures_mesh": [["Mo to 2 Mo; F to 1 Mo (×3); N to 1 Mo", 0.0], ["Mo to 4 Mo and 1 N; F to 1 Mo (×3); N to 1 Mo", 0.01], ["Mo to 4 Mo; F to 1 Mo (×3); N to 1 Mo", 0.03], ["Mo to 4 Mo and 1 N; F to 1 Mo (×3); N to 1 Mo", 0.04]], "structure_Å": "Mo1 0.00 0.00 2.39; F2 1.61 1.20 1.68; F3 -1.17 -1.61 1.68; F4 -1.17 -0.56 3.77; F5 1.47 -1.45 1.87; F6 0.68 1.03 3.82; N7 -1.38 1.50 1.99; H8 -2.29 1.28 2.43; H9 -1.07 2.40 2.37; Mo(s) -1.28 -1.67 -0.34; Mo(s) -1.25 1.29 -0.16; Mo(s) 1.71 1.31 -0.35; Mo(s) 1.70 -1.66 -0.21"}, "doubts": ["Some of these results are doubtful; see the notes after them."], "notes_on_the_results": {"doubts": ["It has a moment in r²SCAN+rVV10 that differs from rev-vdW-DF2's by over 2 μB, so that energy may include the slab's own magnetism."]}, "run_times": ["a search for a fragment's poses with the learned potential PET-MAD (117 atoms): 1,730 s on 16 vCPUs (Intel Xeon).", "relaxations with a learned potential, and not DFT (117 atoms): 35 s on one shared H100.", "rev-vdW-DF2 relaxation of a slab, 6 runs (108 to 117 atoms): 56 to 616 s each on 16 vCPUs (AMD EPYC, Intel Xeon).", "rev-vdW-DF2 single point on a slab, with a search for lower electronic states, 3 runs (108 to 117 atoms): 31 to 1,541 s each on 16 vCPUs (AMD EPYC, Intel Xeon).", "r²SCAN+rVV10 single point on a slab, with a search for lower electronic states (108 atoms): 227 s on 16 vCPUs (AMD EPYC).", "optB88-vdW single point on a slab, with a search for lower electronic states (108 atoms): 95 s on 16 vCPUs (Intel Xeon).", "RPBE single point on a slab, with a search for lower electronic states (108 atoms): 122 s on 16 vCPUs (Intel Xeon).", "rev-vdW-DF2 single point on a slab, with a search for lower electronic states (117 atoms): 387 s on 32 vCPUs (AMD EPYC).", "rev-vdW-DF2 force constants of an adsorbate by finite differences in the DFT code, 2 runs (117 atoms): 1,099 to 1,737 s each on 16 vCPUs (AMD EPYC, Intel Xeon).", "r²SCAN+rVV10 single point on a slab, with a search for lower electronic states (117 atoms): 639 s on 32 vCPUs (AMD EPYC).", "optB88-vdW single point on a slab, with a search for lower electronic states (117 atoms): 322 s on 32 vCPUs (AMD EPYC).", "RPBE single point on a slab, with a search for lower electronic states (117 atoms): 351 s on 32 vCPUs (AMD EPYC)."]}